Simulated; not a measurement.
{"material": "rutile TiO₂ with 1 Bi for Ti and 1 F for O in 16 formula units, in the lowest arrangement found, stress-free", "wanted": "its energy against competing phases", "series": ["rutile TiO₂ with 1 M for Ti and 1 F for O in 16 formula units, in the lowest arrangement found, stress-free: M changes", "rutile TiO₂ with n times 1 Bi for Ti and 1 F for O, in the lowest arrangement found, stress-free: the share changes", "rutile TiO₂ with 1 Bi for Ti in 16 formula units, made neutral, in the lowest arrangement found, stress-free: what makes it neutral changes"], "method": "Plane-wave PAW DFT in VASP 6.6.1 (a patched build, r10 and r13), at 0 K and without spin, in a neutral periodic cell, Ti₁₅BiO₃₁F. It has a cutoff of 600 eV, mostly the GW potentials, a correction for Pulay stress, and 8 k-points, moved a quarter of a step off Γ. The learned potential PET-MAD relaxed all 8 distinct arrangements of the added and missing atoms. It then searched for distortions from 178 shaken starts, and PBEsol relaxed its lowest 6 minima and went on from the lowest. The arrangements had two searches, of which the second and longer favoured symmetric ones, and replaced the first only if PBEsol put it 3 meV per formula unit lower. Each functional relaxed the atoms and the lattice itself, and went on downhill wherever a vibration at Γ was unstable, alone or with a strain, whose stiffness was taken from the learned potential. So only distortions with this cell's period were tried. Each other phase has its own search and relaxations, in a cell and on a k-mesh of its own. The α-PbO₂-type cell had no test of its vibrations in DFT. Since the functionals then had different forms of the anatase cell, PBEsol relaxed another functional's form too. That gave no minimum of this phase over 0.5 meV per formula unit below the one that each functional already had, which may be such a form itself. HSE06's energies are for the r²SCAN+rVV10 structures, as PBEsol's on a fine k-mesh plus the hybrid's change from it on a coarse one.", "definitions": "A formula unit is that of the undoped host, TiO₂, with its share of any added or missing atoms. Energies have no zero-point or thermal part, and no surfaces. A cell's framework is the bonds of the cations on Ti's sites, up to 1.3 times each one's mean length. The cell counts as its phase while it keeps most of the ideal framework's bonds, gains few others, and keeps roughly its shape, so it may be tilted, distorted, or rebuilt around a dopant. Coordinations are Hoppe's effective ones.", "known_errors": ["Against measurements, where the first method is judged by marks that were set beforehand.", "The enthalpy from undoped rutile to anatase, brookite and α-PbO₂-type TiO₂, in r²SCAN+rVV10, PBEsol, the LDA and HSE06: 3 changes are off by 169%, 287%, 240% and 305% of their mean size (mark 50%); the sign is right in 0, 0, 0 and 0 of 3 (mark 100%). That misses.", "Every method here puts undoped anatase, brookite and α-PbO₂-type TiO₂ below rutile, though all three are measured to lie above it.", "In four cases, finer k-meshes moved these energies by up to 1.5 meV per formula unit (6% of that difference), and HSE06's by up to 4 meV (1% of that one).", "A doped cell is one arrangement, and not an average over them. So the arrangement, and the cell's shape, can decide the sign of a change, and of a trend with the share.", "The learned potential slightly favours polar forms. Of the first 135 cells that were searched again from another seed, two ended lower, by 1 and 4 meV per formula unit. "], "doubts": ["Some of these results are doubtful; see the notes after them."], "the anatase phase's energy over the rutile one's, in meV per formula unit": {"r²SCAN+rVV10": -2.2, "PBEsol": -59.4, "LDA": -31.6, "HSE06": -96.3, "methods_agree_on_the_sign": "yes"}, "the α-PbO₂-type phase's energy over the rutile one's, in meV per formula unit": {"r²SCAN+rVV10": -36.5, "PBEsol": -27.4, "LDA": -37.3, "HSE06": -17.3, "methods_agree_on_the_sign": "yes"}, "changes": {"from": "rutile TiO₂, stress-free", "the anatase phase's energy over the rutile one's, in meV per formula unit": {"r²SCAN+rVV10": 2.1, "PBEsol": 3.4, "LDA": 3.0, "HSE06": -5.0, "methods_agree_on_the_sign": "no"}, "the α-PbO₂-type phase's energy over the rutile one's, in meV per formula unit": {"r²SCAN+rVV10": -9.9, "PBEsol": -5.0, "LDA": -8.8, "HSE06": -11.1, "methods_agree_on_the_sign": "yes"}}, "each_phase_in_r²SCAN+rVV10": {"rutile": {"space_group": "Fmm2", "a_b_c_A": [4.633, 4.633, 3.005], "volume_per_formula_unit_A3": 32.25, "mean_bond_A_and_coordination": {"Ti": [1.947, 5.7], "Bi": [2.245, 6.0]}, "framework's_bonds": {"ideal": 96, "lost": 0, "new": 0}, "largest_shift_from_an_ideal_site_A": 0.31, "HSE06_gap_eV": 2.7}, "anatase": {"space_group": "P1", "a_b_c_A": [3.781, 3.802, 9.85], "volume_per_formula_unit_A3": 35.41, "mean_bond_A_and_coordination": {"Ti": [1.942, 5.8], "Bi": [2.261, 5.8]}, "framework's_bonds": {"ideal": 96, "lost": 1, "new": 0}, "largest_shift_from_an_ideal_site_A": 0.75, "HSE06_gap_eV": 2.61}, "α-PbO₂-type": {"space_group": "P1", "a_b_c_A": [4.598, 5.539, 4.952], "volume_per_formula_unit_A3": 31.52, "mean_bond_A_and_coordination": {"Ti": [1.938, 5.4], "Bi": [2.266, 6.0]}, "framework's_bonds": {"ideal": 96, "lost": 0, "new": 0}, "largest_shift_from_an_ideal_site_A": 0.45, "HSE06_gap_eV": 3.01}}, "notes_on_the_results": {"doubts": ["The anatase cell ends in another form in PBEsol than in the LDA, so their values are for different structures, in which some distances differ by about 0.5 Å or more, even at one volume."]}, "run_times": ["a search with the learned potential PET-MAD, 4 runs (48 atoms): 169 to 531 s each on 16 vCPUs (AMD EPYC, Intel Xeon).", "a search with the learned potential PET-MAD, 3 runs (48 atoms): 190 to 387 s each on 32 vCPUs (AMD EPYC, Intel Xeon).", "PBEsol relaxation in VASP, 27 runs (48 atoms): 159 to 1,331 s each on 32 vCPUs (AMD EPYC, Intel Xeon).", "PBEsol forces on displaced atoms in VASP, 31 runs (48 atoms): 1,448 to 4,856 s each on 32 vCPUs (AMD EPYC, Intel Xeon).", "r²SCAN+rVV10 relaxation in VASP, 11 runs (48 atoms): 772 to 2,163 s each on 32 vCPUs (AMD EPYC, Intel Xeon).", "PBEsol permittivity and Born charges by perturbation theory in VASP, 3 runs (48 atoms): 2,086 to 6,870 s each on 32 vCPUs (AMD EPYC, Intel Xeon).", "r²SCAN+rVV10 forces on displaced atoms in VASP, 22 runs (48 atoms): 814 to 2,526 s each on 32 vCPUs (AMD EPYC, Intel Xeon).", "LDA relaxation in VASP, 5 runs (48 atoms): 127 to 2,076 s each on 32 vCPUs (AMD EPYC, Intel Xeon).", "LDA forces on displaced atoms in VASP, 13 runs (48 atoms): 357 to 2,570 s each on 32 vCPUs (AMD EPYC, Intel Xeon).", "r²SCAN+rVV10 relaxation under constant forces in VASP, 3 runs (48 atoms): 1,818 to 4,362 s each on 32 vCPUs (AMD EPYC, Intel Xeon).", "r²SCAN+rVV10 levels on a fine mesh in VASP (48 atoms): 1,311 s on 32 vCPUs (Intel Xeon).", "PBEsol relaxation under constant forces in VASP, 3 runs (48 atoms): 1,281 to 1,369 s each on 32 vCPUs (AMD EPYC, Intel Xeon).", "PBEsol levels on a fine mesh in VASP, 4 runs (48 atoms): 709 to 1,189 s each on 32 vCPUs (AMD EPYC, Intel Xeon).", "LDA permittivity and Born charges by perturbation theory in VASP (48 atoms): 7,394 s on 32 vCPUs (Intel Xeon).", "LDA relaxation under constant forces in VASP, 2 runs (48 atoms): 531 to 1,227 s each on 32 vCPUs (AMD EPYC, Intel Xeon).", "LDA levels on a fine mesh in VASP (48 atoms): 1,008 s on 32 vCPUs (Intel Xeon).", "HSE06 single point in VASP, 3 runs (48 atoms): 959 to 2,525 s each on 32 vCPUs (AMD EPYC, Intel Xeon).", "dielectric-dependent hybrid single point in VASP (48 atoms): 2,478 s on 32 vCPUs (AMD EPYC)."]}